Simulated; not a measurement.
{"formula": "Cs2UI6", "space_group": "Fm-3m", "property": "refractive index and optical absorption", "method": {"name": "r²SCAN+U by independent particles, moved to HSE06's gap, without excitons, local fields, phonons or spin–orbit coupling", "program": "dft", "known_error": "We have no test on magnets, and in our tests on 54 other crystals with direct gaps over 1.2 eV, it missed the refractive index measured below the gap by 3% on average."}, "notes": ["Spin–orbit coupling, which is left out, splits a partly filled f shell, and may change the gap and this spectrum markedly.", "The onsets share the error of HSE06's gap. We have no test on such magnets, and in our tests on four magnetic dioxides of actinides HSE06 missed the measured gap by 0.3 eV on average.", "The remaining notes are on the crystal's structure and ground state.", "The ground state's moments on uranium are the spins alone, without the orbital moments that spin–orbit coupling brings. The real moments on uranium, and their order, may be quite different, or they may vanish.", "An order of f orbitals can distort a crystal far more here than it really does.", "In our tests on UO₂, CeO₂ and CeF₃, the gap in r²SCAN+U was about 1 to 3 eV too narrow (against the measured gaps in Chen and Kaltsoyannis, J. Phys. Chem. C 126, 11426, 2022; Lukens et al., Chemical Science, 2023; and Itoh et al., Journal of Luminescence, 2009).", "With spin–orbit coupling a gap in r²SCAN+U is usually too narrow, so it needn't be nearer the real one than the gap without.", "r²SCAN+U can choose the wrong magnetic order, or give one to a crystal that really has none."], "caution": "Some of these results are doubtful; see the notes after them.", "values": {"refractive_index_at_long_wavelengths": 1.92, "electronic_permittivity": 3.69, "refractive_index_at_589_nm": 2.0, "abbe_number": null, "onset_of_direct_absorption_at_1_per_μm_eV": 2.62, "onset_above_band_gap_eV": 0.01, "onset_of_direct_absorption_at_10_per_μm_eV": 4.26, "direct_absorption_at_589_nm_per_μm": 0, "efficiency_of_an_ideal_solar_cell_0.5_μm_thick_by_direct_absorption_percent": 9.4}, "structure": {"cell": {"a": 12.071}, "sites": [["Cs", "8c", 0.25, 0.25, 0.25], ["U", "4a", 0, 0, 0], ["I", "24e", 0.2501, 0, 0]], "relaxed_in": "r²SCAN+U (U = 1 eV on uranium)", "starting_structure": "a calculated one, made by putting other elements into a structure from the Materials Project or the Crystallography Open Database and relaxing it with the learned potential PET-OMat"}, "ground_state": {"method": "r²SCAN+U", "program": "dft", "energy_above_hull_meV_per_atom": 0, "magnetic_order": "antiferromagnetic", "kind_of_order_is_decided_in_this_method": false}, "notes_on_the_results": {"notes": ["Every transition is moved up by 1.04 eV, which makes the least direct gap 2.61 eV, as in HSE06. That is also its band gap, to within 0.02 eV.", "The transition across r²SCAN+U's least direct gap is weak: its Kane energy 2|p|²/m is 0.04 eV, as a mean over polarisations. The first transition at that point whose mean Kane energy is 1 eV or more lies 2.27 eV higher.", "Some polarisation reaches 1 per μm at 2.61 eV, and at 2.96 eV all of them do, a spread of 0.35 eV.", "Up to 10 eV, the mean ε₂, smoothed by 0.1 eV, has peaks of 2.9 at 4.8 eV, 3.2 at 5.6 eV and 5.8 at 8.0 eV.", "The mean index rises by 0.1060 from 656 to 486 nm, for an Abbe number of 9.5, which doesn't count, since the crystal absorbs at or near those wavelengths.", "Sunlight (AM1.5G) offers 5.0 mA/cm² above the band gap of 2.60 eV, of which a film 500 nm thick on a mirror, with no reflection at its front, absorbs 4.4. With only the radiative loss of a perfect absorber with that gap, a film's efficiency would be 9.4%.", "In a magnet one shift for all transitions is crude, and those within an ion's own shell, which colour many such crystals, are missing. Its magnetic order, with its orbitals, has less symmetry than the given structure, and so adds to any difference between polarisations. Domains, or warmth, would average that part out. With uranium, spin–orbit coupling could lower the edge by anything from almost nothing to about 1.2 eV, and no value from this spectrum is corrected for that. If p, d or f levels of uranium and I form a band edge, spin–orbit coupling mixes them, which can brighten a weak or forbidden transition, though not one that parity forbids, and can shrink the spread between polarisations. r²SCAN+U misplaces the f levels of uranium, so the transitions from or to them are unreliable.", "The order of its spins splits polarisations that the given structure makes alike, so the spread of the onsets is unsure, and the birefringence may owe something to that order.", "The remaining notes are on the crystal's structure and ground state.", "The magnetic order is undecided, since the states that were compared may fill their orbitals differently.", "An earlier run with moments ended about 35 meV per atom below the ground state that is given, in a state of the electrons that the final runs didn't find again. So the crystal's energy is probably too high by about that, and the differences between its magnetic orders are in doubt.", "An order of the f orbitals strains the crystal by up to 1.3% and shifts atoms by up to 0.02 Å, which is averaged out in the structure that is given.", "The ground state's band edges weren't searched for again with spin–orbit coupling, so its gap with that may be too wide."]}, "run_times": {"this_property": ["HSE06 single point with band energies, 2 runs (18 atoms, 8 k-points, bands at 5 k-points, spin-polarised): 8.6 to 11 min each on 32 vCPUs (Intel Xeon).", "PBEsol+U single point, 2 runs (18 atoms, 4 k-points, spin-polarised): 34 to 49 s each on 4 vCPUs (Intel Xeon).", "PBEsol+U search for the lowest filling of the orbitals (18 atoms, 4 k-points, spin-polarised, light settings): 11 min on 4 vCPUs (Intel Xeon).", "r²SCAN+U single point with independent-particle optics, 2 runs (18 atoms, 60 k-points, spin-polarised): 46 s (1 k-point for the optics, 68 empty bands) and 94 min (166 empty bands, k·p interpolation between the k-points) on 16 vCPUs.", "Together these used 37 vCPU-hours."]}}